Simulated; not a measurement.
{"formula": "ZnSnSbAs", "space_group": "Cc", "property": "quasiparticle band gap", "method": {"name": "G₀W₀ from HSE06, without phonons or spin–orbit coupling, but for the values that name the coupling", "program": "dft", "known_error": "In our tests on six crystals whose gaps in r²SCAN are too narrow to start from, G₀W₀ from HSE06 without spin–orbit coupling was 0.1 to 0.5 eV wider than the measured gap."}, "notes": ["For the gap with spin–orbit coupling, each band edge is moved as the coupling moves it in r²SCAN.", "The DFT code gives the quasiparticle levels, and our own scripts extrapolate them in plane waves and k-points and interpolate them onto a denser mesh of k-points.", "The remaining notes are on the crystal's structure and ground state.", "The ground state's two gaps alone don't show whether spin–orbit coupling has inverted the bands."], "structure": {"cell": {"a": 8.575, "b": 8.574, "c": 7.418, "beta": 125.18}, "sites": [["Zn", "4a", 0, 0.1393, 0], ["Sn", "4a", 0.025, 0.3851, 0.5], ["Sb", "4a", 0.1249, 0.1114, 0.7507], ["As", "4a", 0.1498, 0.3632, 0.2494]], "relaxed_in": "r²SCAN+rVV10", "starting_structure": "a calculated one from the Open Quantum Materials Database"}, "values": {"band_gap_eV": 0.59, "gap_type": "direct", "valence_top_at": "Γ", "conduction_bottom_at": "Γ", "least_direct_gap_eV": 0.59, "numerical_error_eV": 0.07, "quasiparticle_weight_at_valence_top": 0.76, "quasiparticle_weight_at_conduction_bottom": 0.77, "gap_between_the_same_states_in_HSE06_eV": 0.52, "gap_between_the_same_states_with_bare_exchange_eV": 4.8, "band_gap_with_spin_orbit_eV": 0.5, "least_direct_gap_with_spin_orbit_eV": 0.5}, "ground_state": {"method": "r²SCAN+rVV10", "program": "dft", "energy_above_hull_meV_per_atom": 12, "band_gap_eV": 0.18, "band_gap_with_spin_orbit_eV": 0.07, "magnetic_order": "none"}, "notes_on_the_results": {"notes": ["On 72 k-points, with the screening and the empty bands cut off at 100 eV, G₀W₀'s gap is an unconverged 0.70 eV. Extrapolating the mesh, from 32 and 72 points, changes that by +0.04 eV. Extrapolating the basis, by runs with harder PAW files and cutoffs of up to 260 eV on a coarser mesh, and by a remainder that is fitted to higher cutoffs in small cells, changes it by −0.15 eV. The numerical error is about ±0.07 eV, mostly from the basis.", "With the coupling, r²SCAN's least direct gap is 0.09 eV. Its bands are taken not to be inverted, since the states on the gap's two sides don't exchange their weights on the elements."]}, "run_times": {"this_property": ["G₀W₀@HSE06 quasiparticle energies with their ground state, 4 runs (8 atoms): from 27 s (4 k-points, 623 bands, 105 eV screening cutoff) to 78 s (4 k-points, 2,200 bands, 260 eV screening cutoff) on 16 vCPUs (AMD EPYC), summing to 3.3 min.", "G₀W₀@HSE06 quasiparticle energies with their ground state (8 atoms, 72 k-points, 562 bands, 100 eV screening cutoff): 94 s on 60 vCPUs (Intel Xeon).", "G₀W₀@HSE06 quasiparticle energies with their ground state (8 atoms, 4 k-points, 562 bands, 100 eV screening cutoff): 38 s on 4 vCPUs (AMD EPYC).", "r²SCAN+rVV10 single point with band energies, 2 runs (8 atoms, 5×5×5 k-mesh): 17 s (bands at 2 k-points) and 22 s (bands at 30 k-points) on 4 vCPUs (AMD EPYC).", "r²SCAN single point, 2 runs (8 atoms): 11 s (45 k-points) and 29 s (180 k-points) on 4 vCPUs (AMD EPYC).", "r²SCAN single point with band energies (8 atoms, 5×5×5 k-mesh, bands at 194 k-points): 17 s on 16 vCPUs (AMD EPYC).", "r²SCAN single point with band energies, 2 runs (8 atoms, 5×5×5 k-mesh): 19 s (bands at 5 k-points) and 26 s (bands at 20 k-points) on 4 vCPUs (AMD EPYC).", "r²SCAN+SOC single point with band energies, 2 runs (8 atoms, 75 k-points): 14 s (bands at 8 k-points) and 44 s (with a search for the band edges over many further k-points) on 16 vCPUs (AMD EPYC).", "r²SCAN single point with band energies, 2 runs (8 atoms): 14 s (5×5×5 k-mesh, bands at 2 k-points) and 14 s (75 k-points, bands at 8 k-points) on 4 vCPUs (AMD EPYC).", "Together these used 3.0 vCPU-hours."]}}